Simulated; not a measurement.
{"formula": "Mg7Si8O22(O2)", "space_group": "C2/m", "property": "lattice thermal conductivity", "of": {"temperature_K": 600}, "method": {"name": "the phonons' Boltzmann equation with three-phonon, four-phonon and isotope scattering, and wave-like tunnelling between branches, on forces from r²SCAN", "program": "The DFT code, phono3py 4.13 and FourPhonon 1.3, with our own scripts for the force constants", "known_error": "In our test of r²SCAN near 300 K on 7 crystals with such strongly damped phonons, it was typically a factor of 1.4 from the measured value, and mostly too low."}, "notes": ["The crystal is taken as perfectly ordered, and any mixing of its elements on one kind of site, as in a solid solution, would usually lower the conductivity, and greatly if their masses differ widely.", "The conductivity is a mean over directions, for the perfect lattice as it is at 0 K, whether or not that survives to this temperature.", "The force constants were fitted to the forces in 70 randomly displaced supercells, with Born charges found by perturbation theory with r²SCAN.", "The strongest bonds set the cubic forces' share, which says little of a loosely held atom.", "The carriers' medians are weighted by the heat that each mode carries, and that of the free path needn't be the product of the other two. These medians follow whichever modes still carry the heat, so more scattering can raise them.", "The carriers' speed along a direction is only its part that way, and the figures that name no direction are of the mean.", "Branches are counted from the lowest at each wavevector.", "The phonons' mesh has 126 wavevectors, and a listed mode's share of the heat is that of all its equivalent wavevectors together. The modes nearest Γ also stand for the longer waves that the mesh misses, so their shares, and those of the lowest frequencies, depend on the mesh. The four-phonon rates are sampled at random, so the lifetime and share of a mode that is scattered mostly that way can be far off.", "Tunnelling between branches is in the conductivity, and is left out of the shares of the heat and of the medians.", "An element's sites are numbered in the order in which the structure lists them.", "Wavevectors q are in the reciprocal axes of the conventional cell. After ≡ comes the shortest equivalent one.", "The remaining notes are on the crystal's structure and ground state.", "The gap in r²SCAN is typically 20 to 30% too narrow, by our tests."], "caution": "Some of these results are doubtful; see the notes after them.", "values": {"conductivity_W_per_m_K": 2.7, "conductivity_by_axis_W_per_m_K": {"a": 1.8, "b": 2.3, "c": 4.3}, "principal_conductivities_W_per_m_K": [1.5, 2.3, 4.4], "isotopically_pure_conductivity_W_per_m_K": 2.7, "conductivity_in_100_nm_grains_W_per_m_K": 2.6, "conductivity_by_axis_within_one_100_nm_grain_W_per_m_K": {"a": 1.7, "b": 2.2, "c": 4.1}, "frequency_below_which_heat_is_carried_in_100_nm_grains_cm-1": {"50%": 125, "90%": 447}, "percent_of_heat_by_the_lowest_three_branches_in_100_nm_grains": 42, "lattice_thermal_diffusivity_mm2_per_s": 0.88, "isochoric_heat_capacity_MJ_per_m3_K": 3.1, "heat_carriers": {"median_free_path_nm": 3.4, "median_speed_km_per_s": 3.7, "median_lifetime_ps": 0.94, "percent_of_heat_capacity_that_carries_half_the_heat": 1.4}, "heat_carriers_along_the_best_direction": {"median_speed_km_per_s": 3.6, "median_lifetime_ps": 0.84, "percent_of_heat_capacity_that_carries_half_the_heat": 1.1}, "heat_carriers_along_the_worst_direction": {"median_speed_km_per_s": 1.7, "median_lifetime_ps": 1.1, "percent_of_heat_capacity_that_carries_half_the_heat": 0.7}, "frequency_below_which_heat_is_carried_cm-1": {"50%": 115, "90%": 421}, "percent_of_heat_by_frequency_cm-1": {"0 to 100": 44, "100 to 200": 28, "200 to 300": 12, "300 to 400": 5, "400 to 500": 3, "500 to 600": 2, "600 to 700": 1, "over 700": 4}, "percent_of_heat_by_branch": {"1": 13, "2": 23, "3": 10, "4": 5, "5": 2, "6": 2, "7 to 117": 45}, "modes_that_carry_the_most_heat": [{"branch": 2, "at": "q = (1/3, 0, −1/7)", "equivalent_wavevectors": 2, "frequency_cm-1": 63, "speed_km_per_s": 4.7, "lifetime_ps": 12, "percent_of_heat": 5.2}, {"branch": 2, "at": "q = (1/3, 1/3, −1/7)", "equivalent_wavevectors": 4, "frequency_cm-1": 70, "speed_km_per_s": 4.5, "lifetime_ps": 4.6, "percent_of_heat": 3.0}, {"branch": 2, "at": "q = (0, 0, 1/7)", "equivalent_wavevectors": 2, "frequency_cm-1": 47, "speed_km_per_s": 5.3, "lifetime_ps": 5.9, "percent_of_heat": 3.0}, {"branch": 3, "at": "q = (0, 1/3, 0)", "equivalent_wavevectors": 2, "frequency_cm-1": 51, "speed_km_per_s": 8.1, "lifetime_ps": 3.4, "percent_of_heat": 2.2}, {"branch": 1, "at": "q = (0, 0, 1/7)", "equivalent_wavevectors": 2, "frequency_cm-1": 39, "speed_km_per_s": 4.8, "lifetime_ps": 5.0, "percent_of_heat": 2.1}, {"branch": 1, "at": "q = (0, 1/3, 1/7)", "equivalent_wavevectors": 4, "frequency_cm-1": 43, "speed_km_per_s": 4.1, "lifetime_ps": 4.2, "percent_of_heat": 2.0}, {"branch": 2, "at": "q = (0, 1/3, 0)", "equivalent_wavevectors": 2, "frequency_cm-1": 31, "speed_km_per_s": 4.8, "lifetime_ps": 8.6, "percent_of_heat": 1.9}, {"branch": 4, "at": "q = (1/3, 1/3, 0)", "equivalent_wavevectors": 4, "frequency_cm-1": 85, "speed_km_per_s": 4.8, "lifetime_ps": 2.1, "percent_of_heat": 1.8}], "heat_capacity_weighted_anharmonic_linewidth_percent_of_frequency": 4.3, "cubic_forces_at_classical_thermal_displacements_percent_of_harmonic": 19, "four_phonon_percent_of_heat_carrying_phonons_scattering": 20, "tunnelling_percent_of_conductivity": 44}, "structure": {"cell": {"a": 9.611, "b": 18.12, "c": 5.268, "beta": 100.28}, "sites": [["Mg", "2a", 0, 0, 0], ["Mg", "4g", 0, 0.1799, 0], ["Mg", "4h", 0, 0.0999, 0.5], ["Mg", "4h", 0, 0.2638, 0.5], ["Si", "8j", 0.2062, 0.3288, 0.2451], ["Si", "8j", 0.2179, 0.4155, 0.7543], ["O", "4i", 0.0673, 0, 0.6089], ["O", "4i", 0.3351, 0, 0.2918], ["O", "8j", 0.1119, 0.0896, 0.1893], ["O", "8j", 0.1178, 0.254, 0.2207], ["O", "8j", 0.1221, 0.1786, 0.7038], ["O", "8j", 0.1526, 0.3654, 0.5018], ["O", "8j", 0.157, 0.3822, -0.0025]], "relaxed_in": "r²SCAN", "starting_structure": "a calculated one from the Alexandria database"}, "ground_state": {"method": "r²SCAN", "program": "dft", "energy_above_hull_meV_per_atom": 50, "magnetic_order": "none"}, "notes_on_the_results": {"notes": ["The direction of the lowest principal value lies 6° from the normal to b and c.", "The conductivity would be 18% higher without four-phonon scattering, and 1% lower in the relaxation-time approximation.", "Our own correction for the longest sound waves, which phono3py's mesh samples poorly, gives 7% of the conductivity.", "The grains' walls are taken to scatter every phonon. The conductivity in grains includes 1.2 W/(m K) of tunnelling, which was calculated again with the walls' scattering added to the modes' widths. The values by axis within one grain include tunnelling.", "Tunnelling isn't calculated again for the mean values without four-phonon scattering and with one isotope of each element, but is held at 1.2 W/(m K).", "By the fitted force constants, the lowest optical mode at Γ is 79 cm⁻¹, with 75% of its kinetic energy on O (41% on O7 and 27% on O6) and 22% on Si (11% on Si2 and 11% on Si1); and the lowest mode of the waves that double the cell, at the zone-boundary point q = (1, 0, 0) ≡ (0, 1, 0), is 37 cm⁻¹, with 51% of its kinetic energy on O (15% on O4 and 13% on O6), 28% on Si (19% on Si1) and 21% on Mg (13% on Mg4). Under 40 cm⁻¹ the fit can be off by tens of cm⁻¹, and can hide a weak instability. A mode can be low because its atoms are heavy, so these shares needn't show which atom is held most loosely.", "At 600 K its phonons are strongly damped. Heat then also shifts their frequencies, which is left out, and can change the value by a third or more.", "A separate calculation of its harmonic spectrum, by frozen waves, found no imaginary mode at its own wavevectors."]}, "run_times": {"this_property": ["Drawing of randomly displaced supercells: 5 s on 4 vCPUs (AMD EPYC).", "r²SCAN single point, 74 runs: from 10 s (117 atoms, 4 k-points) to 52 s (195 atoms, 6 k-points) on 16 vCPUs (AMD EPYC), summing to 24 min.", "r²SCAN DFPT permittivity and Born charges with their ground state (39 atoms, 24 k-points, further k-points of its own for the field's response): 20 s on 16 vCPUs (AMD EPYC).", "phono3py and FourPhonon, phonon Boltzmann transport with three-phonon scattering and randomly sampled four-phonon processes, after a fit of force constants to given forces (39 atoms, 126 three-phonon q-points): 21 min on 16 vCPUs (AMD EPYC).", "Together these used 12 vCPU-hours."]}}